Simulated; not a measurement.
{"formula": "ZnInGaO4", "space_group": "R3m", "property": "barrier to an ion's migration", "of": {"ion": "O", "charge": -2, "mechanism": "vacancy", "path": "the easiest that leads in all three directions"}, "method": {"name": "r²SCAN in a supercell, on paths from nudged elastic bands in the learned potential PET-MAD", "program": "The DFT code, with UPET 0.3.1 and ASE 3.30 for the paths", "known_error": "For doubly charged ions in crystals without moments we have compared only four barriers with measurements, which plain r²SCAN missed by 0.1 to 0.3 eV, three of them too low."}, "notes": ["The barrier is the least energy, above the lowest form of one isolated vacancy, at which the hops that were found join into one network in three directions. The energy to make the vacancy, its binding to other defects, and zero-point motion are left out.", "The supercell has 112 atoms and repeats every 11.5 Å, with the crystal's lattice held. The vacancy is made by removing O²⁻, against a uniform background charge, so no polaron goes with it.", "The potential's own values, the neighbours at the saddle and the size corrections come from structures that the learned potential PET-MAD relaxed and DFT didn't. The potential was trained on r²SCAN, and has no notion of charge.", "Each energy has its own size correction, for the strain between the defect and its periodic copies, which the potential finds in a cell of 224 atoms.", "The limiting hop is that of DFT's path, and needn't be the one that sets the potential's own barrier.", "An element's sites are numbered in the order in which the structure lists them.", "Fixed settings of the search for hops, unless a run says otherwise: BFGS relaxes the defect's forms to 0.015 eV/Å or for 150 steps, whichever comes first. A band starts with 5 to 9 images between its ends, and has springs of 1 eV/Å² and the improved tangent. FIRE moves it to 0.3 eV/Å or for 25 steps, and then, with its top image climbing and looser limits for the others, to 0.04 eV/Å or for 80 steps. A band that passes a resting place is split there. A top image that hasn't settled is then moved on its own, by BFGS. A hop is given up if its ends relax to other places, if over 0.12 eV/Å is left on its top image, or if an atom jumps over 2.2 Å between images. In a larger cell BFGS relaxes each form and saddle to 0.01 eV/Å or for 110 steps, with a saddle kept from moving along its band. Any band still running 120 minutes into the search is stopped, and so is any relaxation at 180 minutes.", "Fixed settings of DFT's correction of a hop: it takes up to 10 quasi-Newton steps, which start from the potential's force constants and move no atom over 0.2 Å. They end once the next is predicted to change the energy by under 0.02 eV, or 0.06 after the last that is allowed, and that change is added. A saddle whose first forces reach 0.15 eV/Å (rms) is also tested by a step off it.", "The remaining notes are on the crystal's structure and ground state.", "The gap of an oxide of Zn, Cd, In or tetravalent Sn in r²SCAN is often half the real one."], "caution": "Some of these results are doubtful; see the notes after them.", "structure": {"cell": {"a": 3.311, "c": 25.763}, "sites": [["Zn", "3a", 0, 0, 0], ["In", "3a", 0, 0, 0.2157], ["Ga", "3a", 0, 0, 0.4316], ["O", "3a", 0, 0, 0.0978], ["O", "3a", 0, 0, 0.3553], ["O", "3a", 0, 0, 0.5074], ["O", "3a", 0, 0, 0.9235]], "relaxed_in": "r²SCAN", "starting_structure": "a calculated one from the Materials Project"}, "values": {"barrier_in_all_three_directions_eV": 1.82, "hops_calculated_in_DFT": [{"between": "O2 and O4", "length_Å": 3.17, "saddle_above_the_lowest_form_eV": 1.5}, {"between": "O3 and O1", "length_Å": 2.74, "saddle_above_the_lowest_form_eV": 1.77}, {"between": "O2 and O1", "length_Å": 2.73, "saddle_above_the_lowest_form_eV": 1.79}, {"between": "O3 and O4", "length_Å": 2.86, "saddle_above_the_lowest_form_eV": 1.82}], "energy_above_the_lowest_form_eV": {"O2": 0.0, "O3": 0.26}, "neighbours_of_the_moving_ion": {"at_the_limiting_saddle": "2 In at 1.96 Å, 1 more In at 2.56 Å and 4 O at 2.63 to 3.01 Å", "nearest_other_atom_there": "Zn at 3.17 Å", "nearest_In_there_had_they_not_moved": "1.69 Å", "nearest_In_when_it_is_on_its_lattice_site": "3 at 2.19 Å"}, "size_correction_in_the_barrier_eV": -0.04, "by_the_learned_potential_alone": {"barrier_in_all_three_directions_eV": 1.88, "energies_along_the_limiting_hop_without_size_correction_eV": [0.12, 0.41, 1.26, 1.75, 1.32, 0.76, 0.48], "limiting_hop_bows_by_Å": 0.3}}, "ground_state": {"method": "r²SCAN", "program": "dft", "energy_above_hull_meV_per_atom": 22, "magnetic_order": "none"}, "notes_on_the_results": {"notes": ["As the potential relaxes it, without DFT, the vacancy is lowest at O2. It is 0.13 eV higher at O3, 0.50 eV higher at O4 and 1.16 eV higher at O1.", "For the lowest vacancy, the limiting saddle, the other form and the other saddles, DFT's energy is that of a structure which the potential relaxed and DFT didn't, since DFT's forces on it were already small.", "On the potential's vacancy and saddle, r²SCAN found forces of 0.04 eV/Å (rms), so small that the energy to be gained by relaxing was only estimated.", "The easiest path, which crosses the crystal in the ab plane, takes 1.50 eV, by a calculation that rests partly on structures which only the potential relaxed.", "In the supercell the potential has 1.52 eV for the saddle that limits its own easiest path, and on the same structures, with no atom moved, a second potential, PET-OMat, has 1.35 eV.", "The search follows a limited number of forms and hops, and can miss a lower path. Of 15 candidate hops, 8 were followed to a saddle."]}, "run_times": {"this_property": ["The learned potential PET-MAD, relaxations and nudged elastic bands for a vacancy's hops (111 atoms, at least 8 paths, minima and saddles relaxed again with 223 atoms): 6.6 min on 16 vCPUs (AMD EPYC).", "The learned potential PET-MAD, finite-difference Hessian to precondition DFT's steps, 6 runs (111 atoms): 1.7 to 3.4 min each on 4 vCPUs, summing to 18 min.", "r²SCAN single point, 6 runs (111 atoms, 1 k-point, charged cell): 2.3 to 2.5 min each on 4 vCPUs (Intel Xeon), summing to 15 min.", "Together these used 3.9 vCPU-hours."]}}